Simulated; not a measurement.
{"formula": "Hf2Se3S", "space_group": "P-3m1", "property": "effective masses", "method": {"name": "r²SCAN+rVV10 without spin–orbit coupling or phonons, as the bare bands' conductivity masses, averaged over each edge's carriers at 300 K", "program": "The DFT code and BoltzTraP2 26.3.1", "known_error": "In our tests against HSE06 with spin–orbit coupling, r²SCAN's mean masses were 8% off for the electrons of 12 semiconductors and 13% off for the holes of nine, which were mostly too light."}, "notes": ["A carrier's mass is the harmonic mean over directions.", "The distance to the next band is the least at one k-point, among the states within 0.1 eV of the edge.", "Spin–orbit coupling splits a degenerate valence top, and can make the holes' density-of-states mass lighter.", "The remaining notes are on the crystal's structure and ground state.", "With spin–orbit coupling a gap in r²SCAN+rVV10 is usually too narrow, so it needn't be nearer the real one than the gap without."], "caution": "The crystal's structure or ground state is in some doubt; see the notes after the results.", "structure": {"cell": {"a": 7.438, "c": 6.157}, "sites": [["Hf", "1a", 0, 0, 0], ["Hf", "3e", 0.5, 0, 0], ["Se", "6i", 0.1664, 0.8336, 0.2564], ["S", "2d", "1/3", "2/3", 0.7757]], "relaxed_in": "r²SCAN+rVV10", "starting_structure": "a calculated one from the Alexandria database"}, "values": {"electron_mass_mₑ": 0.63, "electron_masses_by_direction_mₑ": {"in the ab plane": 0.49, "along c": 1.5}, "electron_density_of_states_mass_mₑ": 1.1, "effective_density_of_conduction_states_at_300_K_per_cm3": 2.8e+19, "conduction_bottom_at": "A", "distance_to_the_next_conduction_band_eV": 0.0, "hole_mass_mₑ": 0.52, "hole_masses_by_direction_mₑ": {"in the ab plane": 0.61, "along c": 0.39}, "hole_density_of_states_mass_mₑ": 2.0, "effective_density_of_valence_states_at_300_K_per_cm3": 7e+19, "valence_top_at": "Γ", "distance_to_the_next_valence_band_eV": 0.0}, "ground_state": {"method": "r²SCAN+rVV10", "program": "dft", "energy_above_hull_meV_per_atom": 3, "magnetic_order": "none"}, "notes_on_the_results": {"notes": ["Two bands meet at the conduction bottom.", "Two bands meet at the valence top.", "The remaining notes are on the crystal's structure and ground state.", "At its size, the gap in r²SCAN+rVV10 is typically 20 to 40% too narrow, by our tests, and can be under half the real one."]}, "run_times": {"this_property": ["r²SCAN+rVV10 single point with band energies, 6 runs (12 atoms, 5×5×5 k-mesh): from 11 s (bands at 27 k-points) to 28 s (bands at 320 k-points) on 16 vCPUs (AMD EPYC), summing to 2.1 min.", "r²SCAN+rVV10 single point with band energies (12 atoms, 5×5×5 k-mesh, bands at 1 k-point): 17 s on 4 vCPUs (AMD EPYC).", "BoltzTraP2, band interpolation and Boltzmann transport (12 atoms, 6 bands, 649 irreducible k-points): 13 s on 4 vCPUs (AMD EPYC).", "Together these used 36 vCPU-minutes."]}}